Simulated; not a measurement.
{"formula": "NiSn4", "space_group": "P4/mmm", "property": "Bader charges", "method": {"name": "r²SCAN, with Bader's analysis of the density", "program": "our DFT code", "known_error": "In our tests on over 100 crystals, our DFT code's and VASP's mean charges of an element differed by 0.01 e in the median, and by about 0.3 e at most, in perchlorates, where our DFT code's match a calculation with all the electrons."}, "notes": ["A Bader charge is not an oxidation state: in a salt it's usually smaller, and in an alloy it also counts how the atoms share the space.", "Our own script averages the atoms' charges, and gives any maximum of the density on a bond between two like atoms of a non-metal or metalloid to those atoms.", "Electrons between the atoms, as in an electride, count as an atom's unless the density has a maximum there.", "The values leave out spin–orbit coupling.", "The remaining notes are on the crystal's structure and ground state.", "r²SCAN puts grey tin, the reference for Sn, about 0.1 eV per atom too far below white tin, the metal (against the real difference in Mehl et al., arXiv:2010.07168). So a metal's formation energy can be about 0.1 eV too high for each Sn atom, as our fit to measured intermetallics also finds, with a wide scatter. That changes its energy above the hull only where elemental Sn is a competing phase."], "caution": "The crystal's structure or ground state is in some doubt; see the notes after the results.", "structure": {"cell": {"a": 4.384, "c": 6.157}, "sites": [["Ni", "1a", 0, 0, 0], ["Sn", "4i", 0, 0.5, 0.2564]], "relaxed_in": "r²SCAN", "starting_structure": "a calculated one, made by putting other elements into a structure from the Materials Project or the Crystallography Open Database and relaxing it with the learned potential PET-OMat"}, "values": {"mean_charges_e": {"Ni": -0.41, "Sn": 0.1}, "mean_basin_volumes_Å3": {"Ni": 14.8, "Sn": 25.9}}, "ground_state": {"method": "r²SCAN", "program": "our DFT code", "energy_above_hull_meV_per_atom": 88, "magnetic_order": "none"}, "notes_on_the_results": {"notes": ["The remaining notes are on the crystal's structure and ground state.", "The crystal's relaxation moved far from the starting structure.", "The crystal's relaxation began in space group P4/nbm with 10 atoms in the primitive cell, and ended within 0.03 Å of the higher symmetry of space group P4/mmm."]}, "run_times": {"this_property": ["Our DFT code, r²SCAN single point with Bader charges (5 atoms, 720 k-points): 12 s on 4 vCPUs (AMD EPYC)."]}}